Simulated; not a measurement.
{"formula": "AcOBr", "space_group": "P4/nmm", "property": "dielectric response", "method": {"name": "r²SCAN perturbation theory, at 0 K", "program": "dft", "known_error": "In our tests against measurements, in r²SCAN, electronic permittivities of main-group and closed-shell compounds were typically 4% too high (65 crystals), and static ones under 20 were 4% off (85, mostly measured at room temperature)."}, "notes": ["The indices and the reflectance, at normal incidence, hold well below the gap and above the vibrations, and the polarisability is by Clausius and Mossotti's relation. A single permittivity is a mean over directions, and the single index and the reflectance follow from the mean electronic permittivity. The principal indices are listed lowest first, and the birefringence is their spread.", "Tensors have x along a and y in the plane of a and b, and a Born tensor is that of the atom at its site's listed position, with a row for each direction of the field.", "The listed frequencies are harmonic, at Γ and transverse, with each degenerate set given once. Stability away from Γ wasn't calculated.", "The values leave out spin–orbit coupling.", "The remaining notes are on the crystal's structure and ground state.", "The gap in r²SCAN is typically 20 to 30% too narrow, by our tests.", "With spin–orbit coupling a gap in r²SCAN is usually too narrow, so it needn't be nearer the real one than the gap without."], "values": {"static_permittivity": 13.2, "electronic_permittivity": 4.06, "ionic_permittivity": 9.09, "refractive_index": 2.02, "principal_refractive_indices": [1.99, 2.028, 2.028], "birefringence": 0.039, "reflectance_below_the_gap": 0.113, "electronic_polarisability_Å3_per_formula_unit": 8.5, "static_permittivity_tensor": [[14.4, 0, 0], [0, 14.4, 0], [0, 0, 10.6]], "electronic_permittivity_tensor": [[4.11, 0, 0], [0, 4.11, 0], [0, 0, 3.96]], "born_charges_e": [{"site": "Ac", "mean": 4.09, "tensor": [[4.3, 0, 0], [0, 4.3, 0], [0, 0, 3.67]]}, {"site": "O", "mean": -2.72, "tensor": [[-2.92, 0, 0], [0, -2.92, 0], [0, 0, -2.32]]}, {"site": "Br", "mean": -1.37, "tensor": [[-1.38, 0, 0], [0, -1.38, 0], [0, 0, -1.35]]}], "infrared_active_frequencies_cm-1": [85, 91, 281, 430], "permittivity_that_each_adds": [3.42, 1.78, 3.44, 0.45], "other_optical_frequencies_cm-1": [91, 111, 113, 149, 313, 389], "highest_polar_longitudinal_frequency_cm-1": 500}, "structure": {"origin_choice": 2, "cell": {"a": 4.307, "c": 7.602}, "sites": [["Ac", "2c", 0.25, 0.25, 0.1642], ["O", "2a", 0.75, 0.25, 0], ["Br", "2c", 0.25, 0.25, 0.6363]], "relaxed_in": "r²SCAN", "starting_structure": "a measured one from the Crystallography Open Database"}, "ground_state": {"method": "r²SCAN", "program": "dft", "energy_above_hull_meV_per_atom": 0, "magnetic_order": "none"}, "notes_on_the_results": {"notes": ["Of the 9.09 that the ions add to the mean permittivity, 3.44 comes from the vibration at 281 cm⁻¹ (kinetic energy 95% O), 3.42 from that at 85 cm⁻¹ (75% Br and 25% Ac) and 1.78 from that at 91 cm⁻¹ (74% Br and 26% Ac). The polar vibrations' mean frequency, weighted by what each adds and taken over inverse squares, is 112 cm⁻¹.", "The lowest optical vibration's kinetic energy is 75% Br and 25% Ac, and the highest one's 95% O.", "The structure's symmetry forbids piezoelectricity."]}, "run_times": {"this_property": ["r²SCAN DFPT Γ-point phonons, permittivity and Born charges with their ground state (6 atoms, 64 k-points, 64-point k-mesh for the field's response in a reduced basis, 384-point k-mesh for the sum of the electric susceptibility): 2.3 min on 4 vCPUs (AMD EPYC)."]}}